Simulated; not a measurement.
{"formula": "Sr2YTaO6", "space_group": "C2/m", "property": "refractive index and optical absorption", "method": {"name": "r²SCAN by independent particles, moved to HSE06's gap, without excitons, local fields, phonons or spin–orbit coupling", "program": "dft", "known_error": "In our tests on 54 crystals with direct gaps over 1.2 eV, it missed the refractive index measured below the gap by 3% on average, while Abbe numbers were about a quarter too high, and absorption near the edge was often only half the measured."}, "notes": ["The onsets share the error of HSE06's gap. In our tests on 35 oxides of early transition metals to which it gave over 4 eV, HSE06's gap was always wider than the measured one, mostly an edge of absorption, by 1.0 eV on average.", "The remaining notes are on the crystal's structure and ground state.", "In a wide-gap oxide of Ti, V, Nb, Ta, Mo or W, the gap in r²SCAN is typically 0 to 15% below the measured edge of absorption, by our tests."], "caution": "Some of these results are doubtful; see the notes after them.", "values": {"refractive_index_at_long_wavelengths": 1.95, "electronic_permittivity": 3.82, "refractive_index_at_589_nm": 1.99, "refractive_index_at_589_nm_by_polarisation": {"along b": 1.98, "at 18° from a": 1.99, "at 17° from c": 2.0}, "birefringence_at_long_wavelengths": 0.019, "birefringence_at_589_nm": 0.02, "abbe_number": 39, "onset_of_direct_absorption_at_1_per_μm_eV": 5.67, "onset_above_band_gap_eV": 0.32, "onset_of_direct_absorption_at_10_per_μm_eV": 5.9, "direct_absorption_at_589_nm_per_μm": 0, "efficiency_of_an_ideal_solar_cell_0.5_μm_thick_by_direct_absorption_percent": 0.0}, "structure": {"cell": {"a": 10.05, "b": 5.848, "c": 5.878, "beta": 125.07}, "sites": [["Sr", "4i", 0.2481, 0, 0.7352], ["Y", "2a", 0, 0, 0], ["Ta", "2d", 0, 0.5, 0.5], ["O", "4i", 0.2665, 0, 0.1781], ["O", "8j", 0.0493, 0.2617, 0.316]], "relaxed_in": "r²SCAN", "starting_structure": "a calculated one from the Alexandria database"}, "ground_state": {"method": "r²SCAN", "program": "dft", "energy_above_hull_meV_per_atom": 7, "magnetic_order": "none"}, "notes_on_the_results": {"notes": ["Every transition is moved up by 1.04 eV, which makes the least direct gap 5.49 eV, as in HSE06. The band gap in HSE06 is 5.35 eV, and without phonons nothing is absorbed between the two.", "The transition across r²SCAN's least direct gap, at Γ, is weak: its Kane energy 2|p|²/m is 0.13 eV, as a mean over polarisations. The first transition at that point whose mean Kane energy is 1 eV or more lies 0.33 eV higher.", "Some polarisation reaches 1 per μm at 5.60 eV, and at 5.79 eV all of them do, a spread of 0.19 eV. The first polarisation lies along b and the last at 49° from a, 90° apart.", "Up to 12 eV, the mean ε₂, smoothed by 0.1 eV, has peaks of 6.0 at 7.1 eV, 4.6 at 8.6 eV and 4.9 at 9.9 eV.", "Spin–orbit coupling, which is left out, narrows the least direct gap by 0.06 eV, and may move the onsets by as much.", "The remaining notes are on the crystal's structure and ground state.", "The crystal lies 7 meV per atom above another structure of this formula, a measured one (COD 2100266) in space group P2_1/c."]}, "run_times": {"this_property": ["HSE06 single point with band energies (10 atoms, 48 k-points, bands at 6 k-points): 11 s on 16 vCPUs (AMD EPYC).", "r²SCAN single point with independent-particle optics (10 atoms, 5×5×5 k-mesh, 91 bands, k·p interpolation between the k-points): 51 s on 4 vCPUs (AMD EPYC).", "r²SCAN single point with independent-particle optics (10 atoms, 5×5×5 k-mesh, 1 k-point for the optics, 38 empty bands): 13 s on 4 vCPUs (AMD EPYC).", "Together these used 7.2 vCPU-minutes."]}}